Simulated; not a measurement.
{"formula": "PbMn(PO4)2", "space_group": "C2/m", "property": "altermagnetism and spin splitting", "method": {"name": "r²SCAN+U (U = 1.7 eV on Mn)", "program": "dft", "known_error": "Its classing of a given order agreed with a second analysis for all 137 antiferromagnets in our tests, so it is as sure as the calculated order and structure."}, "notes": ["These values belong to the calculated collinear order, which may well not be the real one, and another order would have others.", "In the calculated order, spins are opposed in half of the Mn–Mn pairs at 4.71 Å and in all at 5.13 Å. The real crystal's pattern can be another.", "The values leave out spin–orbit coupling.", "The remaining notes are on the crystal's structure and ground state.", "In our tests on oxides, the gap in r²SCAN with a U missed measured ones by 0.5 eV on average, and was about as often too wide as too narrow.", "r²SCAN+U can choose the wrong magnetic order, or give one to a crystal that really has none."], "structure": {"cell": {"a": 7.904, "b": 5.127, "c": 7.376, "beta": 93.91}, "sites": [["Pb", "2a", 0, 0, 0], ["Mn", "2c", 0, 0, 0.5], ["P", "4i", 0.3672, 0, 0.7048], ["O", "4i", 0.2324, 0, 0.547], ["O", "4i", 0.309, 0, 0.8957], ["O", "8j", 0.0186, 0.2541, 0.3143]], "relaxed_in": "r²SCAN+U (U = 1.7 eV on Mn)", "starting_structure": "a calculated one, made by putting other elements into a structure from the Materials Project or the Crystallography Open Database and relaxing it with the learned potential PET-OMat"}, "values": {"is_altermagnet": false, "largest_spin_moment_within_a_sphere_μB": 2.54}, "ground_state": {"method": "r²SCAN+U", "program": "dft", "energy_above_hull_meV_per_atom": 0, "magnetic_order": "antiferromagnetic"}, "notes_on_the_results": {"notes": ["It isn't an altermagnet, since a translation takes one spin's atoms to the other's, which makes the two spins' bands the same at every k-point. None of the orders that were searched is one."]}}